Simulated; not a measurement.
{"formula": "KLiPbF6", "space_group": "P-31c", "property": "effective masses", "method": {"name": "r²SCAN without spin–orbit coupling or phonons, as the bare bands' conductivity masses, averaged over each edge's carriers at 300 K", "program": "The DFT code and BoltzTraP2 26.3.1", "known_error": "We have no test on bands as narrow as its holes', whose masses depend strongly on the functional, and whose real carriers often hop as small polarons, while in our tests the electrons' masses of 12 semiconductors were 8% off HSE06's."}, "notes": ["A carrier's mass is the harmonic mean over directions.", "The distance to the next band is the least at one k-point, among the states within 0.1 eV of the edge.", "Values are capped at 50 mₑ. A heavier mass is only rough, and the interpolation's noise can make it far too light.", "The remaining notes are on the crystal's structure and ground state.", "The gap of a halide in r²SCAN is typically 25 to 35% too narrow, by our tests."], "caution": "Some of these results are doubtful; see the notes after them.", "values": {"electron_mass_mₑ": 1.3, "electron_masses_by_direction_mₑ": {"in the ab plane": 1.1, "along c": 1.7}, "electron_density_of_states_mass_mₑ": 1.2, "effective_density_of_conduction_states_at_300_K_per_cm3": 3.4e+19, "conduction_bottom_at": "Γ", "distance_to_the_next_conduction_band_eV": 0.11, "hole_mass_mₑ": 23, "hole_masses_by_direction_mₑ": {"in the ab plane": 16, "along c": "over 50"}, "hole_density_of_states_mass_mₑ": 45, "effective_density_of_valence_states_at_300_K_per_cm3": 7.5e+21, "valence_top_at": "Γ", "distance_to_the_next_valence_band_eV": 0.0}, "structure": {"cell": {"a": 5.433, "c": 11.491}, "sites": [["K", "2b", 0, 0, 0], ["Li", "2c", "1/3", "2/3", 0.25], ["Pb", "2d", "2/3", "1/3", 0.25], ["F", "12i", 0.0048, 0.3747, 0.1508]], "relaxed_in": "r²SCAN", "starting_structure": "a calculated one from the Alexandria database"}, "ground_state": {"method": "r²SCAN", "program": "dft", "energy_above_hull_meV_per_atom": 16, "magnetic_order": "none"}, "notes_on_the_results": {"notes": ["Holes, whose edge lies at Γ: 16.2 mₑ in the ab plane and 150 along c, with a harmonic mean of 23.0. Their density-of-states mass, with all bands and valleys, is 44.9 mₑ. Two bands meet at the edge, to within 5 meV.", "The interpolation failed our checks on a uniform k-mesh of 256 points, so these masses are from one of 605, with any finer points near the band edges.", "A check of the slopes at some points suggests that the interpolation makes the holes about 9% too heavy."]}, "run_times": {"this_property": ["r²SCAN single point with band energies, 2 runs (18 atoms, 48 k-points): 10 s (bands at 29 k-points) and 11 s (bands at 35 k-points) on 4 vCPUs (AMD EPYC).", "r²SCAN single point with band energies, 9 runs (18 atoms, 48 k-points): from 9 s (bands at 125 k-points) to 43 s (bands at 320 k-points) on 16 vCPUs, summing to 3.3 min.", "BoltzTraP2, band interpolation and Boltzmann transport (18 atoms, 22 bands, 157 irreducible k-points): 11 s on 4 vCPUs (Intel Xeon).", "BoltzTraP2, band interpolation and Boltzmann transport (18 atoms, 22 bands, 878 irreducible k-points): 99 s on 32 vCPUs (AMD EPYC).", "Together these used 1.8 vCPU-hours."]}}